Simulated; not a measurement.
{"formula": "Sb2O3", "space_group": "Pccn", "property": "point defect", "of": {"defect": "Te on Sb's site"}, "method": {"name": "HSE06 supercell at one k-point, with the atoms held where r²SCAN left them after a search in PBEsol, and corrected for its size", "program": "VASP 6.6.1, with our DFT code for the band gap and the permittivities, and pydefect 0.10.1 for the correction"}, "notes": ["Charges from +1 to −3 were calculated, in a supercell of 80 atoms whose images lie 10.9 Å apart. There, at one mean-value k-point, away from Γ, VASP relaxed 16 defect structures with PBEsol, and then, with r²SCAN, the best at each charge that the defect held. A relaxation stops, often at its first step in the second functional, once it is predicted to gain under 4 meV more in the first or 8 meV in the second, and that gain is counted. One that runs out of steps may have up to 50 meV left. The size correction (after Kumagai and Oba) uses a static permittivity taken as 13 to over 200 by axis. In our DFT code's perturbation theory with r²SCAN a polar vibration is too near zero in frequency to fix the permittivity, and that vibration is taken as real and very soft.", "VASP then ran HSE06 on six of the defect's structures and on the perfect cell, with the atoms held. Those are the states that were stable in r²SCAN or might become so, and the hybrid hasn't tested any other charge. The valence-band top is the perfect cell's highest level, moved by r²SCAN's step from its k-point to the true top, and the gap of 3.2 eV is HSE06's by our DFT code. These values leave out spin–orbit coupling, which hardly changes the ground state's gap.", "Only the nearest neighbours are listed, so longer bonds may be left out.", "The remaining notes are on the crystal's structure and ground state.", "The gap in r²SCAN is typically 20 to 30% too narrow, by our tests."], "caution": "Some of these results are doubtful; see the notes after them.", "structure": {"cell": {"a": 5.029, "b": 12.519, "c": 5.438}, "sites": [["Sb", "8e", 0.0465, 0.1274, 0.1786], ["O", "4c", 0.25, 0.25, 0.0247], ["O", "8e", 0.152, 0.0592, 0.8567]], "relaxed_in": "r²SCAN", "starting_structure": "a measured one from the Crystallography Open Database"}, "values": {"host_band_gap_eV": 3.19, "stable_charges": [1, -3], "transition_levels": [{"charges": "+1/-3", "above_valence_band_eV": 2.16, "below_conduction_band_eV": 1.03}]}, "ground_state": {"method": "r²SCAN", "program": "our DFT code", "energy_above_hull_meV_per_atom": 0, "magnetic_order": "none"}, "notes_on_the_results": {"notes": ["As the Fermi level rises through the gap, the defect's charge goes from +1 to −3. (+1/−3) lies 2.16 eV above the valence-band top and 1.03 eV below the conduction-band bottom. It takes more than one electron at once (negative U), and there the charge 0 lies 0.68 eV higher, −1 lies 0.17 eV higher and −2 lies 0.29 eV higher.", "Counting from the valence-band top, the study from r²SCAN's energies, in the same gap, has (+1/−3) at 2.10 eV.", "At a charge of +1, it has 3 O at 1.90 to 1.96 Å, where Sb had 3 O at 1.99 to 2.03 Å. At a charge of −3, it has 1 O at 2.07 Å, where Sb had 3 O at 1.99 to 2.03 Å (of which 2 O are now 3.22 to 3.47 Å away), and lies 1.2 Å off the site.", "HSE06 often makes so wide a gap too narrow, by a few tenths of an eV or, in the widest, by over 2 eV, so levels may lie further from one edge or both than is given, and one just inside the true gap may be missed.", "Another form of this crystal is 2 meV per atom lower, so this one may be unstable to a distortion that this supercell can't hold."], "on_the_method": {"known_error": "Twenty donors' levels were 0.13 eV from measured ones on average, but the eight deeper than 0.1 eV were 0.3 off and the worst 1.2."}}, "run_times": {"this_property": ["Our DFT code, r²SCAN single point, 2 runs (20 atoms): 15 s (36 k-points) and 28 s (120 k-points) on 4 vCPUs (AMD EPYC).", "Our DFT code, HSE06 single point (20 atoms, 36 k-points): 77 s on 16 vCPUs (AMD EPYC).", "Our DFT code, r²SCAN single point with band energies (20 atoms, 64 k-points, bands at 4 k-points): 23 s on 4 vCPUs (AMD EPYC).", "Our DFT code, r²SCAN DFPT Γ-point phonons, permittivity and Born charges with their ground state (20 atoms, 48 k-points, further k-points of its own for the field's response): 67 s on 16 vCPUs (AMD EPYC).", "Our DFT code, r²SCAN DFPT Γ-point phonons with their ground state (20 atoms, 160 k-points): 1.9 min on 16 vCPUs (AMD EPYC).", "pydefect, finite-size charge corrections, 28 runs: 2 to 4 s each on 4 vCPUs, summing to 86 s.", "Its runs, timed or not, include those on the perfect crystal, and the semilocal search for the defect's structures."]}}